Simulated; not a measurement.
{"formula": "Eu2GeS4", "space_group": "P2_1", "property": "Bader charges", "method": {"name": "r²SCAN, with Bader's analysis of the density", "program": "our DFT code", "known_error": "In our tests on over 100 crystals, our DFT code's and VASP's mean charges of an element differed by 0.01 e in the median, and by about 0.3 e at most, in perchlorates, where our DFT code's match a calculation with all the electrons."}, "notes": ["A Bader charge is not an oxidation state: in a salt it's usually smaller, and in an alloy it also counts how the atoms share the space.", "Our own script averages the atoms' charges, and gives any maximum of the density on a bond between two like atoms of a non-metal or metalloid to those atoms.", "The remaining notes are on the crystal's structure and ground state.", "r²SCAN can make the volume of a compound of divalent Eu 5% too small.", "r²SCAN puts europium's filled 4f states too high, so the real gap may be much wider than r²SCAN's.", "r²SCAN can choose the wrong magnetic order, or give one to a crystal that really has none."], "structure": {"cell": {"a": 6.646, "b": 6.793, "c": 8.025, "beta": 107.98}, "sites": [["Eu", "2a", 0.2161, 0, 0.0519], ["Eu", "2a", 0.2605, 0.9899, 0.5655], ["Ge", "2a", 0.2344, 0.53, 0.8035], ["S", "2a", 0.011, 0.2647, 0.264], ["S", "2a", 0.0302, 0.2644, 0.7487], ["S", "2a", 0.4155, 0.5763, 0.0826], ["S", "2a", 0.4298, 0.5639, 0.6256]], "relaxed_in": "r²SCAN", "starting_structure": "a calculated one from the Materials Project"}, "values": {"mean_charges_e": {"Eu": 1.53, "Ge": 1.38, "S": -1.11}, "mean_basin_volumes_Å3": {"Eu": 20.4, "Ge": 12.2, "S": 29.8}}, "ground_state": {"method": "r²SCAN", "program": "our DFT code", "energy_above_hull_meV_per_atom": 0, "magnetic_order": "ferromagnetic"}, "run_times": {"this_property": ["Our DFT code, r²SCAN single point with Bader charges (14 atoms, 120 k-points, spin-polarised): 72 s on 16 vCPUs (AMD EPYC)."]}}